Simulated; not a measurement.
{"formula": "TaNiRuZn", "space_group": "F-43m", "property": "relaxed structure and formation energy", "method": {"name": "r²SCAN", "program": "dft", "known_error": "On magnetic metals in our tests, it missed measured formation enthalpies by 0.08 eV per atom and volumes by 2% on average. Its competing phases and elements may have used any of our builds. Put on one zero, their energies agreed within 0.13 meV per atom in nine of ten, but about one magnetic run in fifty ended in another state."}, "notes": ["A learned potential took the relaxation's first steps, and DFT finished it. No distortion of lower symmetry was looked for, except any that an order of spins or orbitals brings, so the crystal may be unstable against one.", "The values with spin–orbit coupling rest on a further run, with no atom moved and the spins started along c. All the others leave it out.", "The hull is built from a list of measured and predicted phases of these elements, in the same method. Most of those were relaxed by a learned potential and then loosely by DFT, which in a few left the potential's cell as it was.", "In our tests the cohesive energies of 22 transition metals missed by 0.4 eV per atom on average, and a compound carries its elements' errors in proportion.", "The states at the Fermi level are averaged over about 0.1 eV.", "Our list of phases has no other structure of this formula, so none was compared."], "caution": "Some of these results are doubtful; see the notes after them.", "structure": {"cell": {"a": 6.048}, "sites": [["Ta", "4a", 0, 0, 0], ["Ni", "4c", 0.25, 0.25, 0.25], ["Ru", "4d", 0.75, 0.75, 0.75], ["Zn", "4b", 0.5, 0.5, 0.5]], "relaxed_in": "r²SCAN", "before_relaxation": {"source": "a calculated one from the Open Quantum Materials Database", "space_group": "F-43m", "cell": {"a": 6.094}, "sites": [["Ta", "4a", 0, 0, 0], ["Ni", "4c", 0.25, 0.25, 0.25], ["Ru", "4d", 0.75, 0.75, 0.75], ["Zn", "4b", 0.5, 0.5, 0.5]]}}, "values": {"formation_energy_eV_per_atom": -0.286, "energy_above_hull_meV_per_atom": 83, "cohesive_energy_eV_per_atom": 5.38, "band_gap_eV": 0.0, "states_at_fermi_level_per_eV_per_atom": 0.67, "unenhanced_sommerfeld_coefficient_mJ_per_K2_per_mol_of_atoms": 1.57, "density_g_per_cm3": 12.19, "volume_Å3_per_atom": 13.82, "magnetic_order": "ferromagnetic", "kind_of_order_is_decided_in_this_method": false, "net_moment_μB_per_formula_unit": 0.43, "formation_energy_with_spin_orbit_eV_per_atom": -0.29, "band_gap_with_spin_orbit_eV": 0.0, "dimensions_of_bonding": 3, "is_polar": false, "nearest_neighbours_Å": {"Ni–Zn": 2.62, "Ta–Ni": 2.62, "Ta–Ru": 2.62}, "neighbours": {"Ta": "4 Ni at 2.62 Å, 4 Ru at 2.62 Å and 6 Zn at 3.02 Å", "Ni": "4 Zn at 2.62 Å, 4 Ta at 2.62 Å and 6 Ru at 3.02 Å", "Ru": "4 Ta at 2.62 Å, 4 Zn at 2.62 Å and 6 Ni at 3.02 Å", "Zn": "4 Ni at 2.62 Å, 4 Ru at 2.62 Å and 6 Ta at 3.02 Å"}, "lowest_mixture_of_other_formulas": [{"formula": "Ta3Ru4Zn", "space_group": "P4/mmm", "share_of_atoms": 0.5, "formation_energy_eV_per_atom": -0.464, "structure_is_by_analogy": true}, {"formula": "TaNi5Zn2", "space_group": "I4/mmm", "share_of_atoms": 0.37, "formation_energy_eV_per_atom": -0.304, "structure_is_from": "Alexandria"}, {"formula": "Ni16Zn53", "space_group": "Cmce", "share_of_atoms": 0.081, "formation_energy_eV_per_atom": -0.201, "structure_is_from": "the Materials Project"}, {"formula": "TaZn2", "space_group": "P6_3/mmc", "share_of_atoms": 0.049, "formation_energy_eV_per_atom": -0.16, "structure_is_from": "the Materials Project"}], "energy_above_that_mixture_meV_per_atom": 83}, "notes_on_the_results": {"notes": ["The formation energy is relative to bcc Ta, ferromagnetic fcc Ni, hcp Ru and hcp Zn.", "The magnetic order is undecided, since the lowest states are too close to rank with confidence. DFT often gives a metal weak moments that the real one lacks, so this one's may not be real.", "Its states at the Fermi level have no value with spin–orbit coupling, since the ground state and the further runs with it and without it don't all have the same net moment, which may or may not be the coupling's doing."]}, "run_times": {"relaxation_and_ground_state": ["The learned potential PET-OMat, first guess at the structure, which DFT may not use (4 atoms): 8 s on 4 vCPUs (Intel Xeon).", "r²SCAN single point, 6 runs: from 5 s (4 atoms, 8×8×8 k-mesh, light settings) to 28 s (4 atoms, 8×8×8 k-mesh, spin-polarised, light settings) on 4 vCPUs (Intel Xeon), summing to 91 s.", "r²SCAN relaxation, 2 runs (4 atoms, 4 steps): 18 s (9×9×9 k-mesh, spin-polarised) and 24 s (16×16×16 k-mesh) on 4 vCPUs (Intel Xeon).", "r²SCAN relaxation (4 atoms, 16×16×16 k-mesh, spin-polarised, 4 steps): 18 s on 16 vCPUs (Intel Xeon).", "r²SCAN single point with band energies (4 atoms, 16×16×16 k-mesh, bands at 132 k-points, spin-polarised): 33 s on 4 vCPUs (Intel Xeon).", "r²SCAN single point with density of states, 2 runs (4 atoms, 14×14×14 k-mesh, spin-polarised): 25 to 29 s each on 4 vCPUs (Intel Xeon).", "r²SCAN+SOC single point with density of states, 2 runs (4 atoms, 14×14×14 k-mesh): 30 s to 2.0 min each on 16 vCPUs.", "r²SCAN+SOC single point with density of states (4 atoms, 14×14×14 k-mesh): 17 min on 16 vCPUs (Intel Xeon).", "Together these used 5.5 vCPU-hours."]}}